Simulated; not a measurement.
{"formula": "CuMnInSe3", "space_group": "Cm", "property": "altermagnetism and spin splitting", "method": {"name": "r²SCAN+rVV10", "program": "dft", "known_error": "Its classing of a given order agreed with a second analysis for all 137 antiferromagnets in our tests, so it is as sure as the calculated order and structure."}, "notes": ["In the calculated order, spins are opposed in all of the Mn–Mn pairs at 4.10 Å and in none at 5.77 Å. The real crystal's pattern can be another.", "The remaining notes are on the crystal's structure and ground state.", "Without a U, the gap in r²SCAN+rVV10 of a compound with moments on an open d shell can be several times too narrow.", "r²SCAN+rVV10 can choose the wrong magnetic order, or give one to a crystal that really has none."], "values": {"is_altermagnet": false, "largest_spin_moment_within_a_sphere_μB": 4.21}, "structure": {"cell": {"a": 13.602, "b": 4.104, "c": 5.775, "beta": 115.13}, "sites": [["Cu", "2a", 0, 0, 0], ["Mn", "2a", 0.3407, 0, 0.3521], ["In", "2a", 0.6657, 0, 0.6893], ["Se", "2a", 0.1631, 0, 0.402], ["Se", "2a", 0.4975, 0, 0.7837], ["Se", "2a", 0.8455, 0, 0.1049]], "relaxed_in": "r²SCAN+rVV10", "starting_structure": "a calculated one, made by putting other elements into a structure from the Materials Project or the Crystallography Open Database and relaxing it with the learned potential PET-OMat"}, "ground_state": {"method": "r²SCAN+rVV10", "program": "dft", "energy_above_hull_meV_per_atom": 24, "magnetic_order": "antiferromagnetic"}, "notes_on_the_results": {"notes": ["It isn't an altermagnet, since a translation takes one spin's atoms to the other's, which makes the two spins' bands the same at every k-point. None of the orders that were searched is one."]}}